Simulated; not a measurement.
{"formula": "Ni5Cu3", "space_group": "R-3m", "property": "magnetic ground state among collinear orders", "method": {"name": "r²SCAN", "program": "dft", "known_error": "On metals of V to Ni other than oxides and halides in our tests, it told rightly whether a magnet has a net moment or is an antiferromagnet in 82 of 96, made strong magnets' net moments 14% too large on average, and gave moments to 13 of 22 that have no magnetic order. Its competing phases and elements may have used any of our builds. Put on one zero, their energies agreed within 0.13 meV per atom in nine of ten, but about one magnetic run in fifty ended in another state."}, "notes": ["The moments are spins alone, and a site's is that within a sphere whose radius is about 0.4 of its atom's shortest bond.", "A label such as Ni1 counts that element's sites, in the structure's order.", "Moments that are too large can reverse the polarisation's sign, as they do in iron.", "In our tests r²SCAN made most magnetic metals' net moments too large, a few by over half. A weak moment can be several times too large, and even a large one may not be real."], "caution": "Some of these results are doubtful; see the notes after them.", "structure": {"cell": {"a": 4.952, "c": 12.193}, "sites": [["Ni", "3a", 0, 0, 0], ["Ni", "3b", 0, 0, 0.5], ["Ni", "9d", 0.5, 0, 0.5], ["Cu", "9e", 0.5, 0, 0]], "relaxed_in": "r²SCAN", "starting_structure": "a calculated one from the Alexandria database"}, "values": {"magnetic_order": "ferromagnetic", "kind_of_order_is_decided_in_this_method": true, "net_moment_μB_per_formula_unit": 2.68, "magnetisation_T": 0.36, "site_moments_μB": {"Ni1": 0.51, "Ni2": 0.54, "Ni3": 0.63}, "spin_polarisation_at_fermi_level_percent": -62, "list_of_orders": [{"order": "parallel spins", "energy_meV_per_magnetic_atom": 0}, {"order": "spins opposed in none of the Ni3–Ni3 pairs at 4.29 Å, all of the Ni2–Ni3 pairs at 4.31 Å and none of the Ni2–Ni2 pairs at 4.95 Å (0.6 μB on only 4/5 of the Ni)", "energy_meV_per_magnetic_atom": 20}, {"order": "spins opposed in all of the Ni3–Ni3 pairs at 4.29 Å (0.5 μB on only 3/5 of the Ni)", "energy_meV_per_magnetic_atom": 28}]}, "ground_state": {"method": "r²SCAN", "program": "dft", "energy_above_hull_meV_per_atom": 49}, "notes_on_the_results": {"notes": ["By their coarse meshes of k-points, the list's energies can be several meV off.", "The polarisation is averaged over about 0.1 eV, and is negative since it favours the minority spin.", "This is the lowest state found from 11 collinear starts. The list's distances and energies, per Ni, are from rougher runs with fewer k-points, on the structure relaxed from parallel spins. The list leaves out further states, from +33 up."]}}